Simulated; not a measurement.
{"formula": "Si2SeS3", "space_group": "Cm", "property": "surface energy and band edges", "of": {"face": "(1 0 -1)", "terminations": ["Se, with S at 0.11 Å beneath it as cut", "2 S, with 2 Si at 1.17 Å beneath it as cut"]}, "method": {"name": "r²SCAN+rVV10 on a slab", "program": "dft"}, "notes": ["The cut breaks no bond between nearest neighbours.", "The slab's two sides differ, so its energy and stress are their means, and any pair of numbers is in the order of the terminations.", "The slab is bare and stoichiometric. A learned potential (PET-OMat) chose its cut.", "The remaining notes are on the crystal's structure and ground state.", "The gap in r²SCAN+rVV10 is typically 20 to 30% too narrow, by our tests."], "caution": "Some of these results are doubtful; see the notes after them.", "structure": {"cell": {"a": 11.173, "b": 5.597, "c": 5.618, "beta": 119.97}, "sites": [["Si", "4b", 0, 0.2472, 0], ["Se", "2a", 0.3722, 0, 0.6461], ["S", "2a", 0.1181, 0, 0.9115], ["S", "2a", 0.6164, 0, 0.3186], ["S", "2a", 0.8865, 0, 0.1012]], "relaxed_in": "r²SCAN+rVV10", "starting_structure": "a calculated one from the Open Quantum Materials Database", "slab": {"atoms": 42, "thickness_A": 19.7, "surface_cell": {"a": 5.6, "b": 9.68, "gamma": 90.0}}}, "values": {"mean_surface_energy_J_per_m2": null, "ionisation_energy_eV": null, "electron_affinity_eV": null}, "ground_state": {"method": "r²SCAN+rVV10", "program": "dft", "energy_above_hull_meV_per_atom": 13, "magnetic_order": "none"}, "notes_on_the_results": {"notes": ["As cut, the slab has an electric field inside, from a polar cut or from charge that passes between its sides, and it wasn't relaxed. Another termination of this face needn't have one. Such a field tilts a slab's levels, and makes its energy depend on its thickness. So its figures are unreliable, and none is given as a value."], "on_the_method": {"known_error": "None applies, since it gives no value."}}, "run_times": {"this_property": ["The learned potential PET-OMat, first guess at the structure, which DFT may not use (6 atoms): 10 s on 4 vCPUs (AMD EPYC).", "The learned potential PET-OMat, screening and relaxations of candidate slabs, 5 runs (at most 128 atoms): from 25 s (1 face) to 4.2 min (13 faces) on 16 vCPUs, summing to 7.4 min.", "r²SCAN+rVV10 single point, 9 runs (cell with vacuum): from 13 s (30 atoms, 16 k-points) to 24 s (42 atoms, 8 k-points) on 16 vCPUs (AMD EPYC), summing to 2.5 min.", "r²SCAN+rVV10 single point, 7 runs: from 9 s (6 atoms, 80 k-points) to 21 s (18 atoms, 16 k-points, cell with vacuum) on 4 vCPUs (AMD EPYC), summing to 81 s.", "r²SCAN+rVV10 relaxation in a fixed cell, 4 runs (9 k-points, cell with vacuum): from 16 s (18 atoms, 5 steps) to 28 s (42 atoms, 5 steps) on 16 vCPUs (AMD EPYC), summing to 89 s.", "r²SCAN+rVV10 single point with band energies, 2 runs (cell with vacuum): 37 s (30 atoms, 16 k-points, bands at 26 k-points) and 50 s (42 atoms, 8 k-points, bands at 18 k-points) on 16 vCPUs (AMD EPYC).", "r²SCAN+rVV10 single point with band energies, 2 runs (6 atoms, bands at 1 k-point): 7 s (4×4×4 k-mesh) and 7 s (48 k-points) on 4 vCPUs (AMD EPYC).", "HSE06 single point with band energies (6 atoms, 4×4×4 k-mesh, bands at 2 k-points): 14 s on 16 vCPUs (AMD EPYC).", "HSE06 single point, 2 runs (9 k-points, cell with vacuum): 20 s (18 atoms) and 55 s (30 atoms) on 16 vCPUs (AMD EPYC).", "Together these used 3.9 vCPU-hours.", "These runs were for 5 cuts of its faces together."]}}